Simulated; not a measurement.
{"formula": "C10H10CuN4O6", "space_group": "P2_1/c", "property": "refractive index and optical absorption", "method": {"name": "r²SCAN+rVV10 by independent particles, moved to HSE06's gap, without excitons, local fields, phonons or spin–orbit coupling", "program": "dft", "known_error": "We have no test on magnets, and in our tests on 54 other crystals with direct gaps over 1.2 eV, it missed the refractive index measured below the gap by 3% on average."}, "notes": ["The onsets share the error of HSE06's gap. In our tests on nine magnetic oxides of copper, HSE06's gap was always wider than the measured one, by 1.4 eV on average.", "The remaining notes are on the crystal's structure and ground state.", "r²SCAN binds monovalent Cu in oxides too weakly against divalent Cu and the metal, by about 0.1 eV for each Cu atom in our test against measurement. So it makes Cu₂O unstable against CuO and Cu, though the real one is stable.", "Without a U, the gap in r²SCAN+rVV10 of a compound with moments on an open d shell can be several times too narrow.", "r²SCAN+rVV10 can choose the wrong magnetic order, or give one to a crystal that really has none."], "caution": "Some of these results are doubtful; see the notes after them.", "values": {"refractive_index_at_long_wavelengths": 1.75, "electronic_permittivity": 3.06, "refractive_index_at_589_nm": 1.78, "refractive_index_at_589_nm_by_polarisation": {"at 50° from a": 1.53, "along b": 1.9, "at 37° from c": 1.9}, "birefringence_at_long_wavelengths": 0.35, "birefringence_at_589_nm": 0.371, "abbe_number": 31, "onset_of_direct_absorption_at_1_per_μm_eV": 4.08, "onset_above_band_gap_eV": 0.33, "onset_of_direct_absorption_at_10_per_μm_eV": 5.2, "direct_absorption_at_589_nm_per_μm": 0, "efficiency_of_an_ideal_solar_cell_0.5_μm_thick_by_direct_absorption_percent": 0.1}, "structure": {"cell": {"a": 5.311, "b": 11.454, "c": 9.471, "beta": 103.28}, "sites": [["Cu", "2a", 0, 0, 0], ["C", "4e", 0.0004, 0.2301, 0.0903], ["C", "4e", 0.0556, 0.1515, 0.6074], ["C", "4e", 0.1831, 0.6665, 0.3364], ["C", "4e", 0.2237, 0.1063, 0.5302], ["C", "4e", 0.3253, 0.1817, 0.4424], ["O", "4e", 0.2082, 0.5573, 0.3647], ["O", "4e", 0.2953, 0.7208, 0.2562], ["O", "4e", 0.3483, 0.5383, 0.7072], ["N", "4e", 0.1097, 0.1631, 0.0057], ["N", "4e", 0.2711, 0.2046, 0.9316], ["H", "4e", 0.0308, 0.5987, 0.8215], ["H", "4e", 0.2775, 0.015, 0.5376], ["H", "4e", 0.3586, 0.6229, 0.7176], ["H", "4e", 0.4548, 0.1528, 0.376], ["H", "4e", 0.5059, 0.5146, 0.6782]], "relaxed_in": "r²SCAN+rVV10", "starting_structure": "a measured one from the Crystallography Open Database"}, "ground_state": {"method": "r²SCAN+rVV10", "program": "dft", "energy_above_hull_meV_per_atom": 250, "magnetic_order": "ferromagnetic", "kind_of_order_is_decided_in_this_method": false}, "notes_on_the_results": {"notes": ["Every transition is moved up by 2.05 eV, which makes the least direct gap 3.75 eV, as in HSE06. That is also its band gap.", "The transition across r²SCAN+rVV10's least direct gap, at Γ, is forbidden or nearly so: its Kane energy 2|p|²/m is under 0.01 eV. The first transition at that point whose mean Kane energy is 1 eV or more lies 1.72 eV higher.", "Direct absorption that is under 1 per μm, but can still matter in a thick piece, begins at the least direct gap of 3.75 eV.", "Some polarisation reaches 1 per μm at 4.01 eV, and at 5.06 eV all of them do, a spread of 1.05 eV. The first polarisation lies at 51° from c and the last at 33° from c, 17° apart. In between, the strongest absorption falls back to 1.6 per μm, at 5.06 eV.", "Up to 11 eV, the mean ε₂, smoothed by 0.1 eV, has peaks of 2.0 at 5.5 eV, 5.7 at 7.6 eV and 1.5 at 10.0 eV.", "The shift exceeds the gap that it corrects, so the strength of the absorption near the edge is uncertain. Where that absorption is strong, the index is uncertain too, even at long wavelengths. In a magnet one shift for all transitions is crude, and those within an ion's own shell, which colour many such crystals, are missing. Local fields, which are strong in a molecule or a molecular ion, would lower the index most along its bonds, and can halve the birefringence, though they hardly changed a carbonate's.", "The remaining notes are on the crystal's structure and ground state.", "The magnetic order is undecided, since the lowest states are too close to rank with confidence."]}, "run_times": {"this_property": ["HSE06 single point with band energies (62 atoms, 12 k-points, bands at 6 k-points, spin-polarised): 98 s on 16 vCPUs (Intel Xeon).", "r²SCAN+rVV10 single point with independent-particle optics (62 atoms, 72 k-points, 268 bands, k·p interpolation between the k-points, spin-polarised): 4.0 min on 16 vCPUs (Intel Xeon).", "r²SCAN+rVV10 single point with independent-particle optics (62 atoms, 72 k-points, 1 k-point for the optics, 79 empty bands, spin-polarised): 2.1 min on 16 vCPUs (Intel Xeon).", "Together these used 2.1 vCPU-hours."]}}